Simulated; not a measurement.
{"formula": "SrCaSn", "space_group": "P2_1/m", "property": "Bader charges", "method": {"name": "r²SCAN, with Bader's analysis of the density", "program": "our DFT code", "known_error": "In our tests on over 100 crystals, our DFT code's and VASP's mean charges of an element differed by 0.01 e in the median, and by about 0.3 e at most, in perchlorates, where our DFT code's match a calculation with all the electrons."}, "notes": ["Sites are numbered by element in the order of the structure's list, and are given only where an element's atoms differ by 0.05 e or more.", "A Bader charge is not an oxidation state: in a salt it's usually smaller, and in an alloy it also counts how the atoms share the space.", "Our own script averages the atoms' charges, and gives any maximum of the density on a bond between two like atoms of a non-metal or metalloid to those atoms.", "The values leave out spin–orbit coupling."], "structure": {"cell": {"a": 8.469, "b": 5.111, "c": 14.645, "beta": 89.95}, "sites": [["Sr", "2e", 0.0098, 0.25, 0.2042], ["Sr", "2e", 0.524, 0.25, 0.1215], ["Sr", "2e", 0.6435, 0.25, 0.4134], ["Ca", "2e", 0.0161, 0.25, 0.5912], ["Ca", "2e", 0.1521, 0.25, 0.9567], ["Ca", "2e", 0.6451, 0.25, 0.7125], ["Sn", "2e", 0.2288, 0.25, 0.4079], ["Sn", "2e", 0.2747, 0.25, 0.7476], ["Sn", "2e", 0.7668, 0.25, 0.9236]], "relaxed_in": "r²SCAN", "starting_structure": "a calculated one from the Alexandria database"}, "values": {"mean_charges_e": {"Sr": 1.33, "Ca": 1.29, "Sn": -2.62}, "charges_of_unlike_sites_e": {"Sn1": -2.66, "Sn2": -2.59, "Sn3": -2.61}, "mean_basin_volumes_Å3": {"Sr": 24.1, "Ca": 17.3, "Sn": 64.3}}, "ground_state": {"method": "r²SCAN", "program": "our DFT code", "energy_above_hull_meV_per_atom": 19, "magnetic_order": "none"}, "notes_on_the_results": {"notes": ["The remaining notes are on the crystal's structure and ground state.", "The crystal lies 19 meV per atom above another structure of this formula, a measured one (COD 1528699) in space group Pnma.", "At its size, the gap in r²SCAN is typically 20 to 40% too narrow, by our tests, and can be under half the real one."]}, "run_times": {"this_property": ["Our DFT code, r²SCAN single point with Bader charges (18 atoms, 60 k-points): 14 s on 16 vCPUs (AMD EPYC)."]}}